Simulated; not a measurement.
{"formula": "BaNi3Sb2", "space_group": "C2/m", "property": "Mössbauer parameters", "of": {"nucleus": "121Sb"}, "method": {"name": "r²SCAN", "program": "dft", "known_error": "In our tests its isomer shifts missed 16 measured ones by 0.5 mm/s on average, and its quadrupole couplings missed 83 measured ones of various elements, three of them Sb's, by 10% in the median."}, "notes": ["The parameters are for atoms at rest. Velocities are for the γ ray of 37.13 keV. The coupling is eQVzz, for the ground level's tabulated quadrupole moment Q of −543 mb (Stone, IAEA, INDC(NDS)-0833, 2021). A site's number counts its element's sites in the structure's order.", "The isomer shift is against InSb, from the density at the nucleus by a straight line that is fitted to the measured shifts of 16 sites. In our tests that line put InSb itself at +0.47 mm/s, and not at zero. How well it ranks similar crystals hasn't been tested.", "Spin–orbit coupling is left out, which can move the gradients at and beside Sb. In our tests it moved some heavy elements' by next to nothing, and Bi's in Bi₂Se₃ by over half."], "values": {"sites": {"Sb1": {"isomer_shift_mm_per_s": 1.86, "quadrupole_coupling_mm_per_s": 1.13, "Vzz_1e21_V_per_m2": -2.57, "asymmetry": 0.38, "Vzz_axis": "at 60° to its shortest bond (to Ni)"}, "Sb2": {"isomer_shift_mm_per_s": 1.18, "quadrupole_coupling_mm_per_s": -8.25, "Vzz_1e21_V_per_m2": 18.8, "asymmetry": 0.01, "Vzz_axis": "at 66° to its shortest bond (to Ni)"}}, "mean_isomer_shift_mm_per_s": 1.52}, "structure": {"cell": {"a": 16.492, "b": 4.251, "c": 7.881, "beta": 113.98}, "sites": [["Ba", "4i", 0.1488, 0, 0.0724], ["Ni", "4i", 0.0259, 0, 0.3857], ["Ni", "4i", 0.3053, 0, 0.5351], ["Ni", "4i", 0.4177, 0, 0.3893], ["Sb", "4i", 0.1798, 0, 0.6423], ["Sb", "4i", 0.4709, 0, 0.7629]], "relaxed_in": "r²SCAN", "starting_structure": "a calculated one from the Alexandria database"}, "ground_state": {"method": "r²SCAN", "program": "dft", "energy_above_hull_meV_per_atom": 63, "magnetic_order": "none"}, "notes_on_the_results": {"notes": ["By Löwdin's projections, Sb1's valence shell holds 1.57 s and 3.75 p electrons, of which the p orbital along the axis of Vzz holds 1.27 electrons, and the two across it 1.24 each on average; Sb2's valence shell holds 1.58 s and 3.72 p electrons, of which the p orbital along the axis of Vzz holds 1.14 electrons, and the two across it 1.29 each on average. These counts move charge from anions to cations, so they compare only between sites with like neighbours, and to about 0.03 electron. In our tests an imbalance of under 0.2 electron followed the gradient poorly. In a few test crystals an s electron was worth about −19 mm/s of shift, and a p electron +1."]}, "run_times": {"this_property": ["r²SCAN single point with electric field gradients, 2 runs (12 atoms): 12 s (384 k-points) and 40 s (864 k-points) on 16 vCPUs.", "r²SCAN single point (12 atoms, 384 k-points): 27 s on 16 vCPUs (AMD EPYC).", "Together these used 21 vCPU-minutes."]}}